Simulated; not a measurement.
{"formula": "Ga2Si2O7", "space_group": "P2_1/c", "property": "point defect", "of": {"defect": "O vacancy", "site": ["O", "4e", 0.2991, 0.5085, 0.1506]}, "method": {"name": "HSE06 supercell at one k-point, with the atoms held where r²SCAN left them after a search in PBEsol, and corrected for its size", "program": "VASP 6.6.1, with our DFT code for the band gap and the permittivities, and pydefect 0.10.1 for the correction", "known_error": "Seven anion vacancies' levels were 0.5 eV from measured ones on average."}, "notes": ["Only the nearest neighbours are listed, so longer bonds may be left out.", "The remaining notes are on the crystal's structure and ground state.", "The gap in r²SCAN is typically 20 to 30% too narrow, by our tests."], "caution": "Some of these results are doubtful; see the notes after them.", "structure": {"cell": {"a": 4.74, "b": 9.414, "c": 5.525, "beta": 102.31}, "sites": [["Ga", "4e", 0.3486, 0.1823, 0.6462], ["Si", "4e", 0.152, 0.6014, 0.3321], ["O", "2a", 0, 0, 0], ["O", "4e", 0.1029, 0.2091, 0.3102], ["O", "4e", 0.2991, 0.5085, 0.1506], ["O", "4e", 0.4044, 0.7018, 0.502]], "relaxed_in": "r²SCAN", "starting_structure": "a calculated one from the Alexandria database"}, "values": {"host_band_gap_eV": 5.83, "stable_charges": [2, 0], "further_charges_may_be_stable": true, "transition_levels": [{"charges": "+2/0", "above_valence_band_eV": 3.34, "below_conduction_band_eV": 2.49}]}, "ground_state": {"method": "r²SCAN", "program": "our DFT code", "energy_above_hull_meV_per_atom": 32, "magnetic_order": "none"}, "notes_on_the_results": {"notes": ["Charges from +2 to 0 were calculated, in a supercell of 88 atoms whose images lie 9.9 Å apart. There, at one mean-value k-point, away from Γ, VASP relaxed ten defect structures with PBEsol, and then, with r²SCAN, the best at each charge that the defect held. A relaxation stops, often at its first step in the second functional, once it is predicted to gain under 4 meV more in the first or 8 meV in the second, and that gain is counted. One that runs out of steps may have up to 50 meV left. The size correction (after Kumagai and Oba) uses a static permittivity of 6.6 to 10.4 by axis. Of three sites it is on the one that is lowest at a charge of +2, by 0.27 and 0.40 eV in PBEsol. Its other charges were started only there, and on another site its levels may differ. Of the four sites that O has, only three were calculated.", "VASP then ran HSE06 on three of the defect's structures and on the perfect cell, with the atoms held. Those are the states that were stable in r²SCAN or might become so, and the hybrid hasn't tested any other charge. The valence-band top is the perfect cell's highest level, moved by r²SCAN's step from its k-point to the true top, and the gap of 5.8 eV is HSE06's by our DFT code.", "As the Fermi level rises through the gap, the defect's charge goes from +2 to 0. (+2/0) lies 3.34 eV above the valence-band top and 2.49 eV below the conduction-band bottom. It takes more than one electron at once (negative U), and there the charge +1 lies 0.33 eV higher. No negative state was found to be stable in the gap.", "Counting from the valence-band top, the study from r²SCAN's energies, in the same gap, has (+2/0) at 3.27 eV.", "At a charge of +2, one Si atom nearby moves 1.1 Å away from the site, and then has 4 O at 1.60 to 1.73 Å. At a charge of 0, its nearest Si (at first 1.60 Å away) moves about 0.2 Å inwards, and its nearest Ga (at first 1.81 Å away) moves about 0.3 Å inwards.", "No run was made at a negative charge, since the search stops where PBEsol shows no level of the defect's own for more electrons, so such a state isn't ruled out.", "HSE06 often makes so wide a gap too narrow, by a few tenths of an eV or, in the widest, by over 2 eV, so levels may lie further from one edge or both than is given, and one just inside the true gap may be missed.", "The remaining notes are on the crystal's structure and ground state.", "Learned potentials relaxed some other structures of this formula and put them higher, and DFT didn't calculate them, so one may still be lower."]}, "run_times": {"this_property": ["Our DFT code, r²SCAN single point (22 atoms, 40 k-points): 8 s on 4 vCPUs (Intel Xeon 6975P-C).", "Our DFT code, HSE06 single point with band energies (22 atoms, 24 k-points, bands at 3 k-points): 76 s on 16 vCPUs (AMD EPYC).", "Our DFT code, r²SCAN single point with band energies (22 atoms, 90 k-points, bands at 4 k-points): 5 s on 16 vCPUs (AMD EPYC).", "Our DFT code, r²SCAN DFPT Γ-point phonons, permittivity and Born charges with their ground state (22 atoms, 40 k-points, further k-points of its own for the field's response): 28 s on 16 vCPUs (AMD EPYC).", "pydefect, finite-size charge corrections, 10 runs: 2 to 4 s each on 4 vCPUs, summing to 28 s.", "Its runs, timed or not, include those on the perfect crystal, and the semilocal search for the defect's structures."]}}